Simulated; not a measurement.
{"formula": "NbO2", "space_group": "I4_1/a", "property": "a calculation that gave no result", "of": "the cohesive energy", "method": {"name": "diffusion Monte Carlo on cohesion, starting from the crystal as relaxed in r²SCAN", "program": "Quantum ESPRESSO 7.5; QMCPACK 4.4.0", "in_general": "Fixed-node diffusion Monte Carlo on LDA's orbitals with ccECP pseudopotentials, extrapolated from two supercells and two time steps, without vibrations or spin–orbit coupling. In our tests this set-up missed twelve simple crystals' measurements without zero-point energy (Goldzak et al., 2022) by 0.05 eV per atom on average and 0.12 at most. r²SCAN's average was 0.06. This set-up missed some compounds of Ti or later groups' metals by up to 0.8. Quantum ESPRESSO gives the crystal's orbitals and size corrections, and QMCPACK its energy. The free atoms are QMCPACK's on PySCF's orbitals, or PySCF's alone for H, Li, Be, Na and Mg. Our own scripts extrapolate the energies."}, "notes": ["Its times may leave out other runs that it had begun."], "structure": {"origin_choice": 2, "cell": {"a": 13.728, "c": 5.99}, "sites": [["Nb", "16f", 0.114, 0.1244, 0.4737], ["Nb", "16f", 0.1251, 0.3845, 0.2205], ["O", "16f", 0.0127, 0.3743, -0.0101], ["O", "16f", 0.0258, 0.3757, 0.5032], ["O", "16f", 0.125, 0.0238, 0.7486], ["O", "16f", 0.125, 0.0129, 0.2573]], "relaxed_in": "r²SCAN", "starting_structure": "a measured one from the Crystallography Open Database"}, "notes_on_the_results": {"notes": ["The calculation failed on NbO₂ in I4_1/a. In one of its supercells the walk, or the fit of its trial wavefunction, was unstable."]}, "run_times": {"this_calculation": ["Quantum ESPRESSO, LDA ground states without and with the KZK finite-size correction (48 atoms, 16 k-points, 420 Ry cutoff): 54 min on 32 vCPUs (Intel Xeon)."]}}